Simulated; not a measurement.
{"formula": "TaRhS4", "space_group": "Pmn2_1", "property": "one free layer's structure and bands, and the energy to peel it off the crystal", "method": {"name": "r²SCAN+rVV10, with HSE06 for the gap that is marked so", "program": "dft", "known_error": "In our tests its exfoliation energies lay within the wide scatter of measurements for three crystals and 35% under the one measurement for a fourth, the gaps of 11 monolayers were on average a fifth narrower than tunnelling spectra give on a substrate (which itself narrows them), and the ionisation energies of three dichalcogenides were within 0.15 eV of the usual values on a substrate, so that with the narrow gaps their affinities came out 0.4 to 0.6 eV too large, while wide-gap BN's ionisation energy was 1.5 eV too small. Those tests were all without HSE06."}, "notes": ["Here k is in the reciprocal vectors of the layer's cell.", "The layer's other figures leave out spin–orbit coupling.", "The shortest contact between the crystal's layers is S–S.", "The layer was relaxed with about 14 Å of vacuum between its images, keeping its symmetry, and wasn't tested for distortions or unstable vibrations. Its cell is converged to about 0.3% by its stress, with any steps made between relaxations in fixed cells.", "The space group and the ground state are the bulk crystal's, as are the sizes of the errors in the later notes, though their warnings about the method hold for the layer too."], "caution": "Some of these results are doubtful; see the notes after them.", "structure": {"free_layer": {"layer_group_in_its_standard_setting": "p2_1/m11", "cell": {"a": 3.447, "b": 11.398, "gamma": 90.0}, "columns": ["element", "x", "y", "height_Å"], "atoms": [["Rh", 0.75, 0.3649, -0.018], ["Rh", 0.25, 0.6351, 0.018], ["Ta", 0.75, 0.847, -0.005], ["Ta", 0.25, 0.153, 0.005], ["S", 0.25, 0.7908, -1.6], ["S", 0.25, 0.3029, -1.563], ["S", 0.75, 0.0465, -1.304], ["S", 0.75, 0.5438, -1.217], ["S", 0.25, 0.4562, 1.217], ["S", 0.25, 0.9535, 1.304], ["S", 0.75, 0.6971, 1.563], ["S", 0.75, 0.2092, 1.6]], "relaxed_in": "r²SCAN+rVV10"}, "bulk_crystal": {"cell": {"a": 3.447, "b": 11.398, "c": 11.79}, "sites": [["Rh", "2a", 0, 0.0347, 0], ["Rh", "2a", 0, 0.2357, 0.498], ["Ta", "2a", 0, 0.5527, 1.001], ["Ta", "2a", 0, 0.7535, 0.4986], ["S", "2a", 0, 0.057, 0.3955], ["S", "2a", 0, 0.1907, 0.8635], ["S", "2a", 0, 0.3528, 0.1108], ["S", "2a", 0, 0.3907, 0.636], ["S", "2a", 0, 0.5535, 0.3899], ["S", "2a", 0, 0.7018, 0.8675], ["S", "2a", 0, 0.8563, 0.102], ["S", "2a", 0, 0.9039, 0.6311]], "relaxed_in": "r²SCAN+rVV10", "starting_structure": "a guess, made by putting other elements into another crystal's structure, and relaxing or resizing it with learned potentials"}}, "values": {"exfoliation_energy_meV_per_Å2": 21.1, "exfoliation_energy_meV_per_atom": 69, "layer_band_gap_eV": 0.67, "layer_gap_is_direct": null, "layer_least_direct_gap_eV": 0.68, "layer_least_direct_gap_at": "Γ", "layer_band_gap_hse06_eV": 1.11, "layer_band_gap_with_spin_orbit_eV": 0.68, "layer_ionisation_energy_eV": 6.18, "layer_electron_affinity_eV": 5.51, "layer_magnetic_order": "none", "layer_thickness_between_outermost_nuclei_Å": 3.2, "layer_strain_when_freed_percent": 0.0, "layer_spacing_in_the_crystal_Å": 5.9, "shortest_contact_between_layers_Å": 3.51}, "ground_state": {"method": "r²SCAN+rVV10", "program": "dft", "energy_above_hull_meV_per_atom": 0, "magnetic_order": "none"}, "notes_on_the_results": {"notes": ["The layer's gap comes out indirect, with its valence top at a point near k = (0.12, 0.5) and its conduction bottom at Γ, but by under 0.1 eV, too little for the method to settle.", "In HSE06, by the DFT code, at the same positions and without spin–orbit coupling, the layer's gap is 1.11 eV, direct or nearly so. The crystal's gap in HSE06 is 1.01 eV.", "In the DFT code's r²SCAN+rVV10, the layer's gap is 0.68 eV with spin–orbit coupling and 0.67 eV without.", "The remaining notes are on the crystal's structure and ground state.", "At its size, the gap in r²SCAN+rVV10 is typically 20 to 40% too narrow, by our tests, and can be under half the real one."]}, "run_times": {"this_property": ["r²SCAN+rVV10 single point, 8 runs (24 atoms, 108 k-points): 22 to 35 s each on 16 vCPUs (AMD EPYC), summing to 4.0 min.", "r²SCAN+rVV10 single point, 3 runs (12 atoms, cell with vacuum): from 16 s (20 k-points) to 24 s (27 k-points) on 4 vCPUs (AMD EPYC), summing to 60 s.", "r²SCAN+rVV10 relaxation in a fixed cell, 3 runs (12 atoms, 27 k-points, cell with vacuum): from 9 s (6 steps) to 16 s (7 steps) on 16 vCPUs (AMD EPYC), summing to 34 s.", "r²SCAN+rVV10 single point with band energies, 6 runs (12 atoms, 27 k-points, cell with vacuum): from 8 s (bands at 17 k-points) to 17 s (bands at 81 k-points) on 16 vCPUs (AMD EPYC), summing to 73 s.", "HSE06 single point with band energies, 2 runs: 24 s (12 atoms, 10 k-points, bands at 3 k-points, cell with vacuum) and 67 s (24 atoms, 32 k-points, bands at 1 k-point) on 32 vCPUs (AMD EPYC).", "HSE06 single point, 2 runs: 63 s (12 atoms, 10 k-points, cell with vacuum) and 76 s (24 atoms, 32 k-points) on 32 vCPUs (AMD EPYC).", "r²SCAN+rVV10+SOC single point with band energies (12 atoms, 20 k-points, bands at 14 k-points, cell with vacuum): 34 s on 16 vCPUs (AMD EPYC).", "Together these used 3.8 vCPU-hours."]}}